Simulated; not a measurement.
{"formula": "Co2CuSnGe", "space_group": "Pmma", "property": "magnetocrystalline anisotropy and orbital moments", "method": {"name": "r²SCAN with spin–orbit coupling, in the projected form, by second variation, summed by tetrahedra, without the spins' canting", "program": "dft", "known_error": "On 20 ferromagnetic metals in our tests, given their measured structures and orders, it had the measured easy direction for 16 and the anisotropy constant within a factor of two for 10, but another order can reverse its sign. r²SCAN has no unique form for spins that can tilt. On 60 random magnets with small cells, in the DFT code but with smearing, older PAW data and coarser k-meshes, the spin–orbit part in its multicollinear form, which we trust less, differed from the projected form's by a median of 21%, and had the other sign for 6."}, "notes": ["The anisotropy is for 0 K, and includes the dipolar energy. We haven't tested the orbital moments against measurements.", "An element's sites are numbered as they come in the structure.", "The remaining notes are on the crystal's structure and ground state.", "r²SCAN puts the magnetic metals Cr, Fe and Co too low in energy beside many of their compounds, so one that has been made can seem unstable, most of all where that element is among its competing phases. r²SCAN puts grey tin, the reference for Sn, about 0.1 eV per atom too far below white tin, the metal (against the real difference in Mehl et al., arXiv:2010.07168). So a metal's formation energy can be about 0.1 eV too high for each Sn atom, as our fit to measured intermetallics also finds, with a wide scatter. That changes its energy above the hull only where elemental Sn is a competing phase.", "r²SCAN can give a metal moments that are too large, or that the real one lacks, and can choose the wrong order."], "caution": "The crystal's structure or ground state is in some doubt; see the notes after the results.", "values": {"anisotropy_constant_MJ_per_m3": 0.12, "anisotropy_energy_meV_per_magnetic_atom": 0.053, "easy_axis": "b", "hard_axis": "a", "direction_is_clear_of_the_k_point_error": true, "spin_magnetisation_T": 0.2, "orbital_moments_μB": {"spins along b": {"Co1": 0.004, "Co2": 0.027}, "spins along c": {"Co1": 0.009, "Co2": 0.049}}}, "structure": {"cell": {"a": 4.987, "b": 4.136, "c": 6.741}, "sites": [["Co", "2a", 0, 0, 0], ["Co", "2e", 0.25, 0, 0.3611], ["Cu", "2d", 0, 0.5, 0.5], ["Sn", "2f", 0.25, 0.5, 0.1329], ["Ge", "2e", 0.25, 0, 0.7023]], "relaxed_in": "r²SCAN", "starting_structure": "a calculated one, made by putting other elements into a structure from the Materials Project or the Crystallography Open Database and relaxing it with the learned potential PET-OMat"}, "ground_state": {"method": "r²SCAN", "program": "dft", "energy_above_hull_meV_per_atom": 47, "magnetic_order": "ferromagnetic", "kind_of_order_is_decided_in_this_method": false}, "notes_on_the_results": {"notes": ["Spin–orbit coupling is added to the collinear state by second variation. In r²SCAN the spin moments within atomic spheres are Co1 0.37, Co2 0.92 μB. The magnetic atoms are taken to be those of Co2.", "The easiest direction is b. Spins along c cost 0.053 meV per magnetic atom more, and along a, the hardest, 0.074. The barrier between the first two is K = 0.122 MJ/m³, to within about 0.031 from the k-points and how they are summed.", "In meV per magnetic atom, the energy along c less that along b is made of +0.054 from spin–orbit coupling in second variation with smearing, +0.003 from removing the smearing and −0.004 from the dipolar fields between the atoms (without a sample's shape). Half the change in each element's spin–orbit energy is Co −0.026, Cu +0.019, Sn +0.026, Ge +0.029. That splits what two elements cause together equally between them, and would add up to the first part if second order were exact.", "Orbital moments are means over a site's atoms, projected on orthogonalised (Löwdin) atomic orbitals, in second variation, and positive where parallel to the atom's spin.", "The anisotropy field 2|K|/M would be 1.57 T and the hardness 2.00, but no field, magnetic hardness or energy product is given as a value where μ₀M is under 0.2 T.", "The dipolar part is summed over the spin density of the run without spin–orbit coupling. It leaves out each atom's field on itself, taking an atom to be all the points that lie nearest to it. With touching spheres as the atoms, it would be −0.003 meV per magnetic atom, in place of −0.004.", "In its projected form, r²SCAN sees the spin density only along the direction that is being tested, so a tilt of the spins away from that direction has no exchange field. Symmetry lets the spins cant when they lie along some of these directions. The projected form leaves out the energy of that canting, which can exceed the whole anisotropy, and reverse its sign.", "The finest k-mesh has 2,592 points. The directions' energies are summed on it by tetrahedra, which have no smearing but converge more slowly with the k-mesh. The density, the spin and orbital moments and the elements' shares have a Gaussian smearing of 0.1 eV. The PAW data and the cutoff, of 561 eV, are the defaults of the DFT code.", "The remaining notes are on the crystal's structure and ground state.", "The magnetic order is undecided, since the lowest states are too close to rank with confidence."]}, "run_times": {"this_property": ["r²SCAN single point (10 atoms, 324 k-points, spin-polarised): 77 s on 4 vCPUs (Intel Xeon).", "NumPy and SciPy, dipolar sum over the spin density: 11 s on 4 vCPUs (Intel Xeon).", "r²SCAN single point with force-theorem magnetic anisotropy, continued from the converged state (10 atoms, 324 k-points, 2,592-point k-mesh for the non-self-consistent bands, spin-polarised): 12 min on 4 vCPUs (Intel Xeon).", "Together these used 54 vCPU-minutes."]}}